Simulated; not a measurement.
{"formula": "Rh3InPbS2", "space_group": "R-3m", "property": "Seebeck coefficient against doping and temperature", "of": {"carriers": "holes"}, "method": {"name": "Boltzmann equation at a constant relaxation time, on r²SCAN's bands with spin–orbit coupling", "program": "The DFT code and BoltzTraP2 26.3.1", "known_error": "In our tests on six undoped semimetals at 300 K, it had the wrong sign in four, and missed the measured coefficients by 9 to 177 μV/K. In later tests with the DFT code on ScAs and WSi₂, whose bands overlap by over 1 eV, it had the right signs, and missed their small coefficients by up to 7 μV/K. Our only test on a doped crystal whose bands overlap by over 0.1 eV in r²SCAN was Cu₃SbSe₄, which is really a semiconductor, and there it missed measured coefficients by up to 340 μV/K."}, "notes": ["Each mass is that of one parabolic band with as many holes and the same conductivity or Seebeck coefficient. Those are of the holes alone, and count the undoped crystal's own among them.", "The values without an axis are for grains of all orientations side by side.", "While one sign of carrier conducts, the coefficient depends on how the relaxation time changes with energy, and not on its length. The second set of values has scattering in proportion to the density of states, which in doped crystals missed measurements by more, nearly always falling short, and sometimes had the wrong sign. Among undoped semimetals it had the measured sign in CoSi, NbP, NbAs, TaAs and ScAs, but on r²SCAN's bands not in Fe₂VAl.", "Doping only moves the Fermi level in the static crystal's bands, which is crude at 10²¹ per cm³. Phonon drag and polarons are left out, and whether the crystal can be so doped or so heated isn't calculated."], "caution": "Some of these results are doubtful; see the notes after them.", "values": {"net_doping_per_cm3": [1e+18, 1e+19, 1e+20, 1e+21], "seebeck_coefficient_microvolt_per_K": {"300 K": [-15, -15, -14, 14], "600 K": [-12, -12, -10, 22], "900 K": [-4, -3, -1, 26]}, "seebeck_coefficient_with_scattering_by_density_of_states_microvolt_per_K": {"300 K": [20, 20, 26, 40], "600 K": [46, 46, 48, 37], "900 K": [47, 47, 47, 32]}, "seebeck_coefficient_by_axis_microvolt_per_K": {"a": {"300 K": [-24, -24, -23, 5], "600 K": [-28, -28, -26, 5], "900 K": [-24, -24, -22, 5]}, "c": {"300 K": [25, 25, 26, 36], "600 K": [53, 54, 55, 63], "900 K": [72, 72, 73, 79]}}, "conductivity_over_relaxation_time_1e18_per_ohm_m_s": {"300 K": [70, 70, 69, 68], "600 K": [74, 74, 73, 76], "900 K": [80, 80, 80, 84]}, "conductivity_over_relaxation_time_by_axis_1e18_per_ohm_m_s": {"a": {"300 K": [86, 86, 84, 73], "600 K": [90, 89, 88, 82], "900 K": [95, 95, 94, 91]}, "c": {"300 K": [37, 37, 38, 57], "600 K": [43, 43, 44, 64], "900 K": [51, 51, 53, 72]}}, "undoped_seebeck_coefficient_microvolt_per_K": {"300 K": -15, "600 K": -12, "900 K": -4}, "undoped_seebeck_coefficient_with_scattering_by_density_of_states_microvolt_per_K": {"300 K": 20, "600 K": 46, "900 K": 47}, "undoped_seebeck_coefficient_by_axis_microvolt_per_K": {"a": {"300 K": -24, "600 K": -28, "900 K": -24}, "c": {"300 K": 25, "600 K": 53, "900 K": 72}}, "undoped_conductivity_over_relaxation_time_1e18_per_ohm_m_s": {"300 K": 70, "600 K": 74, "900 K": 80}, "undoped_conductivity_over_relaxation_time_by_axis_1e18_per_ohm_m_s": {"a": {"300 K": 86, "600 K": 90, "900 K": 95}, "c": {"300 K": 37, "600 K": 43, "900 K": 51}}, "undoped_carriers_of_each_sign_per_cm3": {"300 K": 7.1e+20, "600 K": 7.9e+20, "900 K": 9.3e+20}, "fermi_level_below_the_valence_band_top_eV": {"300 K": [0.88, 0.88, 0.89, 0.98], "600 K": [0.89, 0.9, 0.9, 0.99], "900 K": [0.91, 0.91, 0.92, 1.0]}, "conductivity_mass_in_electron_masses": {"300 K": [0.43, 0.43, 0.43, 0.47], "600 K": [0.44, 0.44, 0.44, 0.49], "900 K": [0.47, 0.47, 0.47, 0.52]}, "seebeck_mass_in_electron_masses": {"300 K": [0.56, 0.56, 0.59, 0.88], "600 K": [0.65, 0.65, 0.67, 0.87], "900 K": [0.72, 0.73, 0.74, 0.89]}, "highest_power_factor_over_relaxation_time_1e10_W_per_m_K2_s": {"300 K": 1.3, "600 K": 3.6, "900 K": 5.8}, "doping_at_that_power_factor_per_cm3": {"300 K": 1e+21, "600 K": 1e+21, "900 K": 1e+21}, "seebeck_coefficient_at_that_power_factor_microvolt_per_K": {"300 K": 14, "600 K": 22, "900 K": 26}, "overlap_of_these_bands_eV": 0.98}, "structure": {"cell": {"a": 5.683, "c": 13.796}, "sites": [["Rh", "9d", 0.5, 0, 0.5], ["In", "3b", 0, 0, 0.5], ["Pb", "3a", 0, 0, 0], ["S", "6c", 0, 0, 0.2829]], "relaxed_in": "r²SCAN", "starting_structure": "a calculated one from the Materials Project"}, "ground_state": {"method": "r²SCAN", "program": "dft", "energy_above_hull_meV_per_atom": 23, "magnetic_order": "none"}, "notes_on_the_results": {"notes": ["The undoped crystal's own electrons and holes change the coefficient by 10 μV/K or more up to 10²¹ per cm³ at 300 K, up to 10²¹ at 600 K and up to 10²¹ at 900 K, and the second set's often at heavier doping and lower temperature too. Those values, of which some even have their sign reversed, hang on the overlap, and on giving electrons and holes the same relaxation time. r²SCAN can close a real gap. HSE06 gives these bands no gap.", "The bands have an overlap of 0.98 eV, against an overlap of 1.10 eV without spin–orbit coupling. A narrow gap or an overlap can change much with the method, and these results with it.", "Within 0.3 eV of their top, the valence bands have maxima at the zone-boundary point k = (0, 0, 1.5) (one valley). Here k is in the reciprocal axes of the conventional cell. Valleys with a barrier of under 15 meV between them count as one.", "BoltzTraP2 interpolated the bands from 804 k-points that symmetry leaves distinct, and misses further points in and around the overlap by about 2 meV.", "If the real crystal has a gap, even HSE06 may leave it too narrow or closed, since the structure was relaxed without one, which can move the bonds that set it.", "The undoped values hang on the overlap, and the coefficient above all on the assumption that electrons and holes have the same relaxation time. At 300, 600 and 900 K the two sets disagree even in its sign, so the bands alone don't settle it.", "The highest power factor is sought among the dopings of 10¹⁷ to 10²¹ per cm³ that give the coefficient the carriers' own sign, and leave the Fermi level within 0.5 eV of the overlap. At 300, 600 and 900 K it is still rising at one of those limits. At 300, 600 and 900 K its coefficient is under 100 μV/K in size, so the carriers' own conduction of heat would leave a poor thermoelectric.", "The remaining notes are on the crystal's structure and ground state.", "The crystal lies 23 meV per atom above another structure of this formula, one from our own calculations in space group R-3m too but with its atoms arranged differently."]}, "run_times": {"this_property": ["r²SCAN+SOC single point with band energies, 4 runs (7 atoms, 432 k-points): from 10 s (bands at 44 k-points) to 33 s (bands at 280 k-points) on 16 vCPUs (AMD EPYC), summing to 99 s.", "BoltzTraP2, band interpolation and Boltzmann transport (7 atoms, 9 bands, 804 irreducible k-points): 32 s on 4 vCPUs (AMD EPYC).", "BoltzTraP2, band interpolation and search for valleys (7 atoms, 9 bands, 804 irreducible k-points): 28 s on 4 vCPUs (AMD EPYC).", "Together these used 30 vCPU-minutes."]}}